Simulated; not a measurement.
{"formula": "GeSi7O16", "space_group": "P3_121", "property": "piezoelectric response", "method": {"name": "r²SCAN, from the Berry phases and stresses of strained cells, the Born charges and the vibrations at Γ, at 0 K", "program": "dft", "known_error": "In our tests of r²SCAN on three crystals like wurtzite, d₃₃ was 2 to 20% from the measured one, and a soft crystal's coefficients, or those whose electrons' and atoms' parts largely cancel, can be much further off."}, "notes": ["The coefficients are the independent ones of one domain, in Voigt's notation, with x along a and y in the plane of a and b. e is for a held strain, and d for a free crystal.", "The remaining notes are on the crystal's structure and ground state.", "The gap in r²SCAN is typically 20 to 30% too narrow, by our tests."], "values": {"largest_longitudinal_e_C_per_m2": 0.18, "largest_longitudinal_d_pC_per_N": 2.8, "largest_shear_d_pC_per_N": 5.6, "size_of_hydrostatic_d_pC_per_N": 0.0, "largest_longitudinal_g_mV_m_per_N": 67.0, "largest_thickness_coupling_k2_percent": 1.0, "largest_shear_thickness_coupling_k2_percent": 2.4, "largest_clamped_film_e31f_C_per_m2": 0.22, "largest_harvesting_figure_GPa": 1.2, "e_C_per_m2": {"e11": 0.18, "e14": 0.07}, "d_pC_per_N": {"d11": 2.8, "d14": -0.3}, "elastic_constants_GPa": {"C11": 81.4, "C12": 14.6, "C13": 16.5, "C33": 108, "C44": 56.4, "C14": 15.0}}, "structure": {"cell": {"a": 9.863, "c": 10.869}, "sites": [["Ge", "3a", 0.2342, 0, "1/3"], ["Si", "3a", 0.7353, 0, "1/3"], ["Si", "3b", 0.236, 0, "5/6"], ["Si", "3b", 0.7286, 0, "5/6"], ["Si", "6c", 0.2319, 0.5015, 0.3364], ["Si", "6c", 0.2345, 0.501, 0.8372], ["O", "6c", 0.0569, 0.8515, 0.28], ["O", "6c", 0.0657, 0.3689, 0.7857], ["O", "6c", 0.0721, 0.3667, 0.2747], ["O", "6c", 0.0735, 0.8663, 0.7739], ["O", "6c", 0.1336, 0.7057, 0.6092], ["O", "6c", 0.1417, 0.7081, 0.1136], ["O", "6c", 0.2057, 0.6379, 0.3937], ["O", "6c", 0.2106, 0.6373, 0.8961]], "relaxed_in": "r²SCAN", "starting_structure": "an ordered model of a disordered alloy, made by putting other elements into a structure from the Materials Project or the Crystallography Open Database and relaxing it with the learned potential PET-OMat"}, "ground_state": {"method": "r²SCAN", "program": "dft", "energy_above_hull_meV_per_atom": 13, "magnetic_order": "none"}, "notes_on_the_results": {"notes": ["The longitudinal e is largest in size along a, at +0.18 C/m². Of that, −0.15 comes from the electrons with the atoms held, and +0.33 from the atoms' shifts.", "A plate's most nearly longitudinal thickness vibration has a coupling k² of up to 1.0%, with the plate's normal along a. Along it, the static permittivity with the cell held is 4.6, and the stiffness against stretching is 81 GPa. A shear thickness vibration's k² is up to 2.4%, with the normal along (x, y, z) = (0.00, −1.00, 0.03). Its motion is along (x, y, z) = (1.00, 0.00, 0.00), with an e of 0.18 C/m² in size and a stiffness at zero field of 32.7 GPa. The static permittivity along that normal is 4.6.", "In a film that its substrate holds in the plane, the transverse coefficient e₃₁,f, which is the charge on its faces for a stretch in the plane, is up to 0.22 C/m² in size, with the film's normal along a. With that normal, e₃₁,f is −0.22 C/m² for a stretch along (x, y, z) = (0.00, 0.98, −0.19), against −0.03 for one across that. Of the −0.22, +0.19 comes from the electrons with the atoms held, and −0.41 from the atoms' shifts. The harvesting figure e₃₁,f²/ε is up to 1.2 GPa, with the normal along a, where the film's relative permittivity is 4.6.", "In size, the largest longitudinal d is 2.8 pC/N, along a. The largest voltage coefficient g of a plate with electrodes on its faces, which is d over the free crystal's permittivity, both along its normal, is 67.0 mV m/N, along a. The largest shear coefficient of any cut is 5.6 pC/N in size, with the field along (x, y, z) = (0.00, −1.00, 0.02), and the shear in a plane that contains the field. The crystal isn't polar, so an equal pressure on all sides gives no polarisation."]}, "run_times": {"this_property": ["r²SCAN DFPT Γ-point phonons, permittivity and Born charges with their ground state (72 atoms, 18 k-points, 18-point k-mesh for the density and further k-points of its own for the field's response): 7.2 min on 16 vCPUs (AMD EPYC).", "r²SCAN single point with Berry-phase polarisation, 5 runs (72 atoms, 3×3×3 k-mesh): 2.1 to 3.7 min each on 16 vCPUs (AMD EPYC), summing to 16 min.", "Together these used 6.3 vCPU-hours."]}}